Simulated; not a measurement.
{"formula": "Sr2PdPt3Ge4", "space_group": "P-4m2", "property": "relaxed structure and formation energy", "method": {"name": "r²SCAN", "program": "our DFT code", "known_error": "On alloys and other crystals with few anions or none in our tests, it missed measured formation enthalpies by 0.05 eV per atom and volumes by 1.5% on average. Its competing phases and elements may have used any of our builds. Put on one zero, their energies agreed within 0.13 meV per atom in nine of ten, but about one magnetic run in fifty ended in another state."}, "notes": ["A learned potential took the relaxation's first steps, and DFT finished it. No distortion of lower symmetry was looked for, except any that an order of spins or orbitals brings, so the crystal may be unstable against one.", "The values with spin–orbit coupling rest on a further run, with no atom moved. All the others leave it out. In our tests on six compounds, our DFT code and VASP differed by 0.01 eV per atom on average in the coupling's effect on the formation energy.", "The hull is built from a list of measured and predicted phases of these elements, in the same method. Most of those were relaxed by a learned potential and then loosely by DFT, which in a few left the potential's cell as it was.", "In our tests the cohesive energies of 22 transition metals missed by 0.4 eV per atom on average, and a compound carries its elements' errors in proportion.", "The states at the Fermi level are averaged over about 0.1 eV.", "A label such as Pt1 counts that element's sites, in the structure's order.", "The formation energy is relative to fcc Sr (ferromagnetic in r²SCAN, unlike the real metal; the moments lower that metal by about 8 meV per Sr atom), fcc Pd (ferromagnetic in r²SCAN, unlike the real metal; the moments lower that metal by about 10 meV per Pd atom), fcc Pt and diamond Ge.", "Our list of phases has no other structure of this formula, so none was compared."], "structure": {"cell": {"a": 4.429, "c": 10.031}, "sites": [["Sr", "2g", 0, 0.5, 0.2532], ["Pd", "1a", 0, 0, 0], ["Pt", "1b", 0.5, 0.5, 0], ["Pt", "2g", 0, 0.5, 0.6228], ["Ge", "1c", 0.5, 0.5, 0.5], ["Ge", "1d", 0, 0, 0.5], ["Ge", "2g", 0, 0.5, 0.8756]], "relaxed_in": "r²SCAN", "before_relaxation": {"source": "a calculated one from the Alexandria database", "space_group": "P-4m2", "cell": {"a": 4.441, "c": 10.231}, "sites": [["Sr", "2g", 0, 0.5, 0.2528], ["Pd", "1a", 0, 0, 0], ["Pt", "1b", 0.5, 0.5, 0], ["Pt", "2g", 0, 0.5, 0.6254], ["Ge", "1c", 0.5, 0.5, 0.5], ["Ge", "1d", 0, 0, 0.5], ["Ge", "2g", 0, 0.5, 0.8748]]}}, "values": {"formation_energy_eV_per_atom": -0.836, "energy_above_hull_meV_per_atom": 0, "cohesive_energy_eV_per_atom": 4.86, "band_gap_eV": 0.0, "states_at_fermi_level_per_eV_per_atom": 0.43, "unenhanced_sommerfeld_coefficient_mJ_per_K2_per_mol_of_atoms": 1.02, "density_g_per_cm3": 9.77, "volume_Å3_per_atom": 19.68, "magnetic_order": "none", "formation_energy_with_spin_orbit_eV_per_atom": -0.821, "band_gap_with_spin_orbit_eV": 0.0, "states_at_fermi_level_with_spin_orbit_per_eV_per_atom": 0.42, "dimensions_of_bonding": 3, "is_polar": false, "nearest_neighbours_Å": {"Pt–Ge": 2.53, "Pd–Ge": 2.54, "Sr–Ge": 3.32}, "neighbours": {"Sr": "8 Ge (4 at 3.32 and 4 at 3.39 Å), 2 Pd at 3.37 Å and 6 Pt at 3.37 Å [1 more Ge at 3.79 Å]", "Pd": "4 Ge at 2.54 Å, 4 Pt at 3.13 Å and 4 Sr at 3.37 Å", "Pt1": "4 Ge at 2.54 Å, 4 Pd at 3.13 Å and 4 Sr at 3.37 Å", "Pt2": "5 Ge (4 at 2.53 and 1 at 2.54 Å) and 4 Sr at 3.37 Å", "Ge1 and Ge2": "4 Pt at 2.53 Å, 4 Ge at 3.13 Å and 4 Sr at 3.32 Å", "Ge3": "3 Pt at 2.54 Å, 2 Pd at 2.54 Å and 4 Sr at 3.39 Å [1 more Sr at 3.79 Å]"}, "shortest_distances_of_other_pairs_Å": {"Pt–Pt": 3.99}, "lowest_mixture_of_other_formulas": [{"formula": "SrPt2Ge2", "space_group": "P2_1/c", "share_of_atoms": 0.5, "formation_energy_eV_per_atom": -0.858, "structure_is_by_analogy": true}, {"formula": "SrPdPtGe2", "space_group": "P4/nmm", "share_of_atoms": 0.5, "formation_energy_eV_per_atom": -0.809, "structure_is_by_analogy": true}], "energy_above_that_mixture_meV_per_atom": -3}, "notes_on_the_results": {"notes": ["The relaxed crystal is itself among the listed phases, one from Alexandria.", "No lower state came from starting with parallel spins."]}, "run_times": {"relaxation_and_ground_state": ["The learned potential PET-MAD, first guess at the structure, which DFT may not use (10 atoms): 14 s on 4 vCPUs (AMD EPYC).", "Our DFT code, r²SCAN single point, 5 runs (10 atoms): from 14 s (192 k-points, light settings) to 27 s (432 k-points) on 4 vCPUs (AMD EPYC), summing to 1.9 min.", "Our DFT code, r²SCAN relaxation, 2 runs (10 atoms): 13 s (196 k-points, 5 steps) and 19 s (432 k-points, 4 steps) on 16 vCPUs (AMD EPYC).", "Our DFT code, r²SCAN single point with band energies (10 atoms, 256 k-points, bands at 115 k-points): 15 s on 16 vCPUs (AMD EPYC).", "Our DFT code, r²SCAN single point with density of states (10 atoms, 147 k-points, 1,176-point k-mesh for the density of states): 15 s on 16 vCPUs (AMD EPYC).", "Our DFT code, r²SCAN+SOC single point with density of states (10 atoms, 147 k-points, 1,176-point k-mesh for the density of states): 46 s on 16 vCPUs (AMD EPYC).", "Together these used 37 vCPU-minutes."]}}